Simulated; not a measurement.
{"formula": "SrBi2TiO6", "space_group": "R3", "property": "effective masses", "method": {"name": "r²SCAN without spin–orbit coupling or phonons, as the bare bands' conductivity masses, averaged over each edge's carriers at 300 K", "program": "The DFT code and BoltzTraP2 26.3.1"}, "notes": ["A carrier's mass is the harmonic mean over directions.", "The distance to the next band is the least at one k-point, among the states within 0.1 eV of the edge.", "Spin–orbit coupling on its heavy atoms can change the masses markedly.", "Coordinates of k are in the reciprocal axes of the conventional cell.", "The remaining notes are on the crystal's structure and ground state.", "With spin–orbit coupling a gap in r²SCAN is usually too narrow, so it needn't be nearer the real one than the gap without."], "caution": "Some of these results are doubtful; see the notes after them.", "structure": {"cell": {"a": 5.907, "c": 14.801}, "sites": [["Sr", "3a", 0, 0, 0], ["Bi", "3a", 0, 0, 0.2251], ["Bi", "3a", 0, 0, 0.7203], ["Ti", "3a", 0, 0, 0.5098], ["O", "9b", 0.0791, 0.6718, 0.2797], ["O", "9b", 0.0882, 0.3498, 0.1209]], "relaxed_in": "r²SCAN", "starting_structure": "a calculated one from the Alexandria database"}, "values": {"electron_mass_mₑ": 2.4, "electron_masses_by_direction_mₑ": {"in the ab plane": 3.0, "along c": 1.6}, "electron_density_of_states_mass_mₑ": 6.3, "effective_density_of_conduction_states_at_300_K_per_cm3": 3.9e+20, "conduction_bottom_at": "zone-boundary point k = (0.5, 0, 0.5)", "distance_to_the_next_conduction_band_eV": 0.09, "hole_mass_mₑ": 4.6, "hole_masses_by_direction_mₑ": {"in the ab plane": 3.5, "along c": 12}, "hole_density_of_states_mass_mₑ": 13, "effective_density_of_valence_states_at_300_K_per_cm3": 1.1e+21, "valence_top_at": "near k = (0.66, −0.41, 0.47)", "distance_to_the_next_valence_band_eV": 0.38}, "ground_state": {"method": "r²SCAN", "program": "dft", "energy_above_hull_meV_per_atom": 130, "magnetic_order": "none"}, "notes_on_the_results": {"notes": ["HSE06 puts the conduction bottom at zone-boundary point k = (0, 0.5, 1), so the electrons' masses may differ from these.", "The remaining notes are on the crystal's structure and ground state.", "Without spin–orbit coupling, a wide gap in r²SCAN of an oxide of Bi is typically within about 10% of the measured edge of absorption."], "on_the_method": {"known_error": "We have no test on bands as narrow as its holes', whose masses depend strongly on the functional, and whose real carriers often hop as small polarons."}}, "run_times": {"this_property": ["r²SCAN single point with band energies, 2 runs (10 atoms, 4×4×4 k-mesh): 8 s (bands at 1 k-point) and 14 s (bands at 60 k-points) on 4 vCPUs (AMD EPYC).", "r²SCAN single point with band energies, 4 runs (10 atoms, 4×4×4 k-mesh): from 9 s (bands at 265 k-points) to 23 s (bands at 320 k-points) on 16 vCPUs, summing to 63 s.", "BoltzTraP2, band interpolation and Boltzmann transport (10 atoms, 5 bands, 574 irreducible k-points): 11 s on 4 vCPUs (AMD EPYC).", "Together these used 19 vCPU-minutes."]}}